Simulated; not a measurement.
{"formula": "KTlSc2S4", "space_group": "P-6m2", "property": "refractive index and optical absorption", "method": {"name": "r²SCAN by independent particles, moved to HSE06's gap, without excitons, local fields, phonons or spin–orbit coupling", "program": "dft", "known_error": "In our tests on 54 crystals with direct gaps over 1.2 eV, it missed the refractive index measured below the gap by 3% on average, while Abbe numbers were about a quarter too high, and absorption near the edge was often only half the measured."}, "notes": ["If p, d or f levels of Tl form a band edge, spin–orbit coupling mixes them, which can brighten a weak or forbidden transition, though not one that parity forbids.", "The onsets share the error of HSE06's gap. In our tests on 56 compounds of Tl, Pb or Bi, HSE06 without spin–orbit coupling missed the measured gap by 0.5 eV on average, and was usually too wide.", "The remaining notes are on the crystal's structure and ground state.", "The gap in r²SCAN is typically 20 to 30% too narrow, by our tests.", "With spin–orbit coupling a gap in r²SCAN is usually too narrow, so it needn't be nearer the real one than the gap without."], "caution": "Some of these results are doubtful; see the notes after them.", "values": {"refractive_index_at_long_wavelengths": 2.48, "electronic_permittivity": 6.16, "refractive_index_at_589_nm": 2.65, "refractive_index_at_589_nm_by_polarisation": {"across c": 2.66, "along c": 2.64}, "birefringence_at_long_wavelengths": 0.012, "birefringence_at_589_nm": 0.023, "abbe_number": null, "onset_of_direct_absorption_at_1_per_μm_eV": 3.39, "onset_above_band_gap_eV": 1.22, "onset_of_direct_absorption_at_10_per_μm_eV": 3.67, "direct_absorption_at_589_nm_per_μm": 0, "efficiency_of_an_ideal_solar_cell_0.5_μm_thick_by_direct_absorption_percent": 1.2}, "structure": {"cell": {"a": 3.804, "c": 14.75}, "sites": [["K", "1a", 0, 0, 0], ["Tl", "1d", "1/3", "2/3", 0.5], ["Sc", "2i", "2/3", "1/3", 0.2473], ["S", "2g", 0, 0, 0.3426], ["S", "2h", "1/3", "2/3", 0.1517]], "relaxed_in": "r²SCAN", "starting_structure": "a calculated one from the Open Quantum Materials Database"}, "ground_state": {"method": "r²SCAN", "program": "dft", "energy_above_hull_meV_per_atom": 2, "magnetic_order": "none"}, "notes_on_the_results": {"notes": ["Every transition is moved up by 0.76 eV, which makes the least direct gap 3.24 eV, as in HSE06. The band gap in HSE06 is 2.17 eV, and without phonons nothing is absorbed between the two.", "The transition across r²SCAN's least direct gap, at A, is weak: its Kane energy 2|p|²/m is 0.06 eV, as a mean over polarisations (0.10 across c and 0.00 along c). That is summed over the 4 transitions within about 0.03 eV of the lowest. The first transition at that point whose mean Kane energy is 1 eV or more lies 0.35 eV higher.", "The polarisations' onsets lie close together: their spread, from where one reaches 1 per μm to where all do, is 0.03 eV.", "Up to 10 eV, the mean ε₂, smoothed by 0.1 eV, has peaks of 10 at 4.3 eV, 9.6 at 5.4 eV and 10 at 6.1 eV.", "The mean index rises by 0.1477 from 656 to 486 nm, for an Abbe number of 11.2, which doesn't count, since with phonons the crystal would absorb some of that light across its indirect gap.", "Sunlight (AM1.5G) offers 11.1 mA/cm² above the band gap of 2.17 eV, of which a film 500 nm thick on a mirror, with no reflection at its front, absorbs 0.7 by direct transitions. With only the radiative loss of a perfect absorber with that gap, a film's efficiency would be 1.2%. With so indirect a gap a real film also absorbs with a phonon's help, as silicon does, and could be far more efficient.", "Spin–orbit coupling, which is left out, narrows the band gap by 0.21 eV, but hardly changes the least direct one."]}, "run_times": {"this_property": ["HSE06 single point with band energies (8 atoms, 72 k-points, bands at 3 k-points): 26 s on 16 vCPUs (Intel Xeon).", "r²SCAN single point with independent-particle optics (8 atoms, 128 k-points, 79 bands, k·p interpolation between the k-points): 29 s on 4 vCPUs (Intel Xeon).", "r²SCAN single point with independent-particle optics (8 atoms, 128 k-points, 1 k-point for the optics, 25 empty bands): 8 s on 4 vCPUs (AMD EPYC).", "Together these used 9.4 vCPU-minutes."]}}